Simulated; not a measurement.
{"formula": "AgCuS", "space_group": "Cmcm", "property": "point defect", "of": {"defect": "interstitial S"}, "method": {"name": "HSE06 supercell at one k-point, with the atoms held where r²SCAN left them after a search in PBEsol, and corrected for its size", "program": "VASP 6.6.1, with our DFT code for the band gap and the permittivities, and pydefect 0.10.1 for the correction"}, "notes": ["Charges from 0 to −2 were calculated, in a supercell of 48 atoms whose images lie 10.4 Å apart. There, at one mean-value k-point, away from Γ, VASP relaxed nine defect structures with PBEsol, and then, with r²SCAN, the best at each charge that the defect held. A relaxation stops, often at its first step in the second functional, once it is predicted to gain under 4 meV more in the first or 8 meV in the second, and that gain is counted. One that runs out of steps may have up to 50 meV left. The size correction (after Kumagai and Oba) uses a static permittivity of 11.0 to 13.0 by axis, from our DFT code's perturbation theory with r²SCAN. That functional gives this crystal a direct gap of only 0.43 eV, so the permittivity is a rough one, from a coarse k-mesh that avoids the points of high symmetry.", "Only its likeliest places were calculated, so a lower one may have been missed. Only the nearest neighbours are listed, so longer bonds may be left out.", "The remaining notes are on the crystal's structure and ground state.", "r²SCAN puts Cu's and Ag's filled d levels too high, so such a compound's gap is typically 0.6 to 1.1 eV too narrow, and can close."], "caution": "Some of these results are doubtful; see the notes after them.", "structure": {"cell": {"a": 3.93, "b": 6.767, "c": 8.273}, "sites": [["Ag", "4a", 0, 0, 0], ["Cu", "4c", 0, 0.4708, 0.25], ["S", "4c", 0, 0.8072, 0.25]], "relaxed_in": "r²SCAN", "starting_structure": "a measured one from the Crystallography Open Database"}, "values": {"host_band_gap_eV": 1.02, "stable_charges": [0, -2], "further_charges_may_be_stable": true, "transition_levels": [{"charges": "0/-2", "above_valence_band_eV": 0.92, "below_conduction_band_eV": 0.11}]}, "ground_state": {"method": "r²SCAN", "program": "our DFT code", "energy_above_hull_meV_per_atom": 17, "magnetic_order": "none"}, "notes_on_the_results": {"notes": ["VASP then ran HSE06 on three of the defect's structures and on the perfect cell, with the atoms held. Those are the states that were stable in r²SCAN or might become so, and the hybrid hasn't tested any other charge. The valence-band top is the perfect cell's highest level, moved by r²SCAN's step from its k-point to the true top, and the gap of 1.0 eV is HSE06's by our DFT code.", "As the Fermi level rises through the gap, the defect's charge goes from 0 to −2. (0/−2) lies 0.92 eV above the valence-band top and 0.11 eV below the conduction-band bottom. It takes more than one electron at once (negative U), and there the charge −1 lies 0.39 eV higher. No positive state was found to be stable in the gap.", "Counting from the valence-band top, the study from r²SCAN's energies, in the same gap, has (0/−2) at 0.77 eV.", "At a charge of −2, it has 2 Cu at 2.27 Å and 3 Ag at 2.46 to 2.69 Å, and one Ag atom has moved 1.0 Å away from it. At a charge of 0, it has 1 S at 2.11 Å, 1 Cu at 2.27 Å and 1 Ag at 2.54 Å, and 2 Ag atoms have moved 1.1 Å off their sites.", "At a charge of 0 and −2 at least one starting structure didn't settle, or rearranged the whole cell, and is left out. No run was made at a positive charge, since the search stops where PBEsol shows no level of the defect's own for more holes, so such a state isn't ruled out. That near the conduction-band bottom, and at so high a charge, (0/−2) may not lie in the gap at all, given the error of the correction for the cell's size.", "Another form of this crystal is 1 meV per atom lower, so this one may be unstable to a distortion that this supercell can't hold.", "The remaining notes are on the crystal's structure and ground state.", "The crystal's relaxation began in space group Cmc2_1 with 6 atoms in the primitive cell, and ended within 0.03 Å of the higher symmetry of space group Cmcm."], "on_the_method": {"known_error": "This sort of defect wasn't checked systematically, but donors' levels deeper than 0.1 eV were 0.3 eV from measured ones on average, and anion vacancies' 0.5 eV."}}, "run_times": {"this_property": ["Our DFT code, r²SCAN single point, 2 runs (6 atoms): 13 s (108 k-points) and 27 s (384 k-points) on 4 vCPUs (Intel Xeon).", "Our DFT code, HSE06 single point with band energies (6 atoms, 144 k-points, bands at 4 k-points): 51 s on 16 vCPUs (Intel Xeon).", "Our DFT code, r²SCAN single point with band energies (6 atoms, 180 k-points, bands at 4 k-points): 16 s on 4 vCPUs (Intel Xeon).", "Our DFT code, r²SCAN DFPT permittivity and Born charges with their ground state (6 atoms, 108 k-points): 10 min on 4 vCPUs (Intel Xeon).", "Our DFT code, r²SCAN DFPT Γ-point phonons with their ground state (6 atoms, 108 k-points): 4.6 min on 16 vCPUs (Intel Xeon).", "pydefect, finite-size charge corrections, 8 runs: 2 to 3 s each on 4 vCPUs (AMD EPYC), summing to 20 s.", "Its runs, timed or not, include those on the perfect crystal, and the semilocal search for the defect's structures."]}}